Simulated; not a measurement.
{"formula": "SrFeF5", "space_group": "Immm", "property": "refractive index and optical absorption", "method": {"name": "r²SCAN+U by independent particles, moved to HSE06's gap, without excitons, local fields, phonons or spin–orbit coupling", "program": "dft", "known_error": "We have no test on magnets, and in our tests on 54 other crystals with direct gaps over 1.2 eV, it missed the refractive index measured below the gap by 3% on average."}, "notes": ["In a magnet one shift for all transitions is crude, and those within an ion's own shell, which colour many such crystals, are missing.", "The onsets share the error of HSE06's gap. In our tests on 44 magnetic insulators of 3d metals, HSE06 missed the measured gap, mostly an edge of absorption, by 0.7 eV on average, and was usually too wide.", "The remaining notes are on the crystal's structure and ground state.", "In our tests on five chlorides and bromides, the gap in r²SCAN with a U was up to 1.5 eV too narrow. We have tested no fluoride, whose gap may be several eV too narrow.", "r²SCAN+U can choose the wrong magnetic order, or give one to a crystal that really has none."], "values": {"refractive_index_at_long_wavelengths": 1.46, "electronic_permittivity": 2.12, "refractive_index_at_589_nm": 1.47, "refractive_index_at_589_nm_by_polarisation": {"along a": 1.47, "along b": 1.45, "along c": 1.49}, "birefringence_at_long_wavelengths": 0.036, "birefringence_at_589_nm": 0.04, "abbe_number": 48, "onset_of_direct_absorption_at_1_per_μm_eV": 5.83, "onset_above_band_gap_eV": 0.83, "onset_of_direct_absorption_at_10_per_μm_eV": 6.27, "direct_absorption_at_589_nm_per_μm": 0, "efficiency_of_an_ideal_solar_cell_0.5_μm_thick_by_direct_absorption_percent": 0.0}, "structure": {"cell": {"a": 3.977, "b": 6.771, "c": 8.512}, "sites": [["Sr", "2a", 0, 0, 0], ["Fe", "2c", 0.5, 0.5, 0], ["F", "2d", 0.5, 0, 0.5], ["F", "4h", 0, 0.2882, 0.5], ["F", "4i", 0, 0, 0.2782]], "relaxed_in": "r²SCAN+U (U = 2.5 eV on Fe)", "starting_structure": "a calculated one from the Open Quantum Materials Database"}, "ground_state": {"method": "r²SCAN+U", "program": "dft", "energy_above_hull_meV_per_atom": 45, "magnetic_order": "antiferromagnetic"}, "notes_on_the_results": {"notes": ["Every transition is moved up by 1.32 eV, which makes the least direct gap 5.01 eV, as in HSE06. That is also its band gap, to within 0.02 eV.", "The transition across r²SCAN+U's least direct gap is forbidden or nearly so: its Kane energy 2|p|²/m is under 0.01 eV. The first transition at that point whose mean Kane energy is 1 eV or more lies 1.65 eV higher.", "Direct absorption that is under 1 per μm, but can still matter in a thick piece, begins at the least direct gap of 5.01 eV.", "Some polarisation reaches 1 per μm at 5.79 eV, and at 5.90 eV all of them do, a spread of 0.10 eV. By axis, it is first reached at 5.83 eV along a, 5.79 eV along b and 5.90 eV along c.", "Up to 12 eV, the mean ε₂, smoothed by 0.1 eV, has peaks of 1.9 at 6.7 eV, 0.97 at 7.9 eV and 1.4 at 8.9 eV.", "The remaining notes are on the crystal's structure and ground state.", "The crystal's relaxation began in space group C2/m with 7 atoms in the primitive cell, and ended within 0.03 Å of the higher symmetry of space group Immm.", "The crystal lies 45 meV per atom above another structure of this formula, a measured one (COD 1525539) in space group P2_1/c."]}, "run_times": {"this_property": ["HSE06 single point with band energies (14 atoms, 36 k-points, bands at 8 k-points, spin-polarised): 30 s on 16 vCPUs (AMD EPYC).", "r²SCAN+U single point with independent-particle optics (14 atoms, 225 k-points, 129 bands, k·p interpolation between the k-points, spin-polarised): 81 s on 16 vCPUs (AMD EPYC).", "r²SCAN+U single point with independent-particle optics (14 atoms, 225 k-points, 1 k-point for the optics, 47 empty bands, spin-polarised): 44 s on 16 vCPUs (AMD EPYC).", "Together these used 41 vCPU-minutes."]}}